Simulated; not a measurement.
{"formula": "Ba2LaTi3O9", "space_group": "Cmmm", "property": "magnetic ground state among collinear orders", "method": {"name": "r²SCAN+U (U = 1.4 eV on Ti)", "program": "dft", "known_error": "On oxides and halides with a U in our tests, it told rightly whether a magnet has a net moment or is an antiferromagnet in 158 of 184, missed measured ordered moments by 0.3 μB on average, and gave an order to 10 of 11 that really have none. Its competing phases and elements may have used any of our builds. Put on one zero, their energies agreed within 0.13 meV per atom in nine of ten, but about one magnetic run in fifty ended in another state."}, "notes": ["The moments are spins alone, and a site's is that within a sphere whose radius is about 0.4 of its atom's shortest bond.", "A label such as Ti1 counts that element's sites, in the structure's order.", "The polarisation is averaged over about 0.1 eV."], "caution": "Some of these results are doubtful; see the notes after them.", "structure": {"cell": {"a": 5.636, "b": 16.887, "c": 3.971}, "sites": [["Ba", "4i", 0, 0.3325, 0], ["La", "2a", 0, 0, 0], ["Ti", "2c", 0.5, 0, 0.5], ["Ti", "4j", 0, 0.1663, 0.5], ["O", "2b", 0.5, 0, 0], ["O", "4f", 0.25, 0.25, 0.5], ["O", "4i", 0, 0.1593, 0], ["O", "8q", 0.2409, 0.0789, 0.5]], "relaxed_in": "r²SCAN+U (U = 1.4 eV on Ti)", "starting_structure": "a guess, made by putting other elements into another crystal's structure, and relaxing or resizing it with learned potentials"}, "values": {"magnetic_order": "ferromagnetic", "kind_of_order_is_decided_in_this_method": true, "net_moment_μB_per_formula_unit": 1.0, "magnetisation_T": 0.062, "site_moments_μB": {"Ti1": 0.22, "Ti2": 0.27}, "spin_polarisation_at_fermi_level_percent": 95, "whole_band_gap_of_the_insulating_spin_eV": 3.23, "list_of_orders": [{"order": "parallel spins", "energy_meV_per_magnetic_atom": 0}, {"order": "spins opposed in half of the Ti1–Ti2 pairs at 3.98 Å and half of the Ti2–Ti2 pairs at 3.99 Å (0.2 μB on only 2/3 of the Ti)", "energy_meV_per_magnetic_atom": 12.6}, {"order": "spins opposed in none of the Ti1–Ti2 pairs at 3.98 Å and all of the Ti2–Ti2 pairs at 3.99 Å (0.2 μB on only 1/3 of the Ti)", "energy_meV_per_magnetic_atom": 15.0}]}, "ground_state": {"method": "r²SCAN+U", "program": "dft", "energy_above_hull_meV_per_atom": 0}, "notes_on_the_results": {"notes": ["By their coarse meshes of k-points, the list's energies can be several meV off.", "The pairs that O bridges at over 140° are Ti–O–Ti at 3.98 Å (173 to 180°).", "This is the lowest state found from 13 collinear starts. The list's distances and energies, per Ti, are from rougher runs with fewer k-points, on the structure relaxed from parallel spins. With the two compared states relaxed and with the full k-points, the best other state (spins opposed in none of the Ti1–Ti2 pairs at 3.98 Å and all of Ti2–Ti2 at 3.99 Å) lies 11.3 meV per Ti higher. The list leaves out the state without moments, which lies at +20.", "The electrons with a U may settle in several states, and this is the lowest that a search found in this cell.", "The ground state's Fermi level lies about 0.6 eV above a gap of about 2.5 eV, with 1 electron between them for every 15 atoms. It is a half-metal, with its gap in the minority spin.", "The crystal comes out as a metal with its U, which suits insulators: a U favours moments, and an order of charges or orbitals that would open a gap can be missed."]}}